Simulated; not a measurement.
{"formula": "Be4Si2O7(OH)2", "space_group": "Cmc2_1", "property": "Seebeck coefficient against doping and temperature", "of": {"carriers": "holes"}, "method": {"name": "Boltzmann equation at a constant relaxation time, on HSE06's bands with spin–orbit coupling, as our own script fitted them to its levels and r²SCAN's", "program": "The DFT code and BoltzTraP2 26.3.1", "known_error": "In our only tests with gaps over 1 eV in r²SCAN, on three oxides and TiCoSb, whose gaps reach 2.2 eV, it fell short of all 14 measured coefficients, typically by a third."}, "notes": ["BoltzTraP2 interpolated the bands from 129 k-points that symmetry leaves distinct, and misses further points near the edges by about 3 meV.", "Each mass is that of one parabolic band with as many holes and the same conductivity or Seebeck coefficient.", "While one sign of carrier conducts, the coefficient depends on how the relaxation time changes with energy, and not on its length. The second set of values has scattering in proportion to the density of states, which in doped crystals missed measurements by more, nearly always falling short, and sometimes had the wrong sign.", "Doping only moves the Fermi level in the static crystal's bands, which is crude at 10²¹ per cm³. Phonon drag and polarons are left out, and whether the crystal can be so doped or so heated isn't calculated.", "The remaining notes are on the crystal's structure and ground state.", "The gap in r²SCAN is typically 20 to 30% too narrow, by our tests."], "caution": "Some of these results are doubtful; see the notes after them.", "values": {"net_doping_per_cm3": [1e+18, 1e+19, 1e+20, 1e+21], "seebeck_coefficient_microvolt_per_K": {"300 K": [735, 536, 338, 141], "600 K": [792, 593, 395, 197], "900 K": [833, 635, 437, 240]}, "seebeck_coefficient_with_scattering_by_density_of_states_microvolt_per_K": {"300 K": [713, 515, 317, 120], "600 K": [764, 566, 368, 168], "900 K": [803, 605, 406, 208]}, "seebeck_coefficient_by_axis_microvolt_per_K": {"a": {"300 K": [732, 534, 335, 136], "600 K": [784, 586, 388, 189], "900 K": [827, 629, 431, 234]}, "b": {"300 K": [817, 619, 421, 228], "600 K": [890, 692, 493, 293], "900 K": [916, 718, 519, 320]}, "c": {"300 K": [735, 537, 339, 144], "600 K": [792, 593, 395, 197], "900 K": [826, 627, 429, 230]}}, "conductivity_over_relaxation_time_1e18_per_ohm_m_s": {"300 K": [0.0072, 0.072, 0.71, 6.6], "600 K": [0.0052, 0.051, 0.51, 4.7], "900 K": [0.0038, 0.038, 0.38, 3.5]}, "conductivity_over_relaxation_time_by_axis_1e18_per_ohm_m_s": {"a": {"300 K": [0.015, 0.15, 1.4, 13], "600 K": [0.01, 0.1, 0.99, 9.0], "900 K": [0.0071, 0.071, 0.71, 6.5]}, "b": {"300 K": [0.00046, 0.0046, 0.047, 0.57], "600 K": [0.00072, 0.0072, 0.072, 0.77], "900 K": [0.00081, 0.0081, 0.081, 0.83]}, "c": {"300 K": [0.0065, 0.065, 0.64, 5.9], "600 K": [0.0047, 0.047, 0.47, 4.3], "900 K": [0.0034, 0.034, 0.34, 3.1]}}, "fermi_level_below_the_valence_band_top_eV": {"300 K": [-0.17, -0.11, -0.05, 0.03], "600 K": [-0.39, -0.27, -0.15, -0.02], "900 K": [-0.62, -0.44, -0.27, -0.08]}, "conductivity_mass_in_electron_masses": {"300 K": [3.9, 3.9, 4.0, 4.3], "600 K": [5.5, 5.5, 5.5, 6.0], "900 K": [7.5, 7.5, 7.5, 8.0]}, "seebeck_mass_in_electron_masses": {"300 K": [6.5, 6.5, 6.4, 5.6], "600 K": [5.0, 5.0, 5.0, 4.7], "900 K": [4.6, 4.6, 4.6, 4.5]}, "highest_power_factor_over_relaxation_time_1e10_W_per_m_K2_s": {"300 K": 14, "600 K": 18, "900 K": 20}, "doping_at_that_power_factor_per_cm3": {"300 K": 6e+20, "600 K": 1e+21, "900 K": 1e+21}, "seebeck_coefficient_at_that_power_factor_microvolt_per_K": {"300 K": 180, "600 K": 197, "900 K": 240}, "gap_of_these_bands_eV": 7.82}, "structure": {"cell": {"a": 8.703, "b": 15.224, "c": 4.564}, "sites": [["Be", "8b", 0.1723, 0.0528, 0], ["Be", "8b", 0.1737, 0.2797, 0.4949], ["H", "4a", 0, 0.1336, 0.7932], ["H", "4a", 0, 0.1997, 0.2804], ["Si", "8b", 0.1749, 0.3859, 0.9966], ["O", "4a", 0, 0.089, 0.9438], ["O", "4a", 0, 0.2439, 0.433], ["O", "4a", 0, 0.4159, 0.9345], ["O", "8b", 0.2065, 0.2905, 0.8448], ["O", "8b", 0.2085, 0.0429, 0.3499], ["O", "8b", 0.2098, 0.3757, 0.345]], "relaxed_in": "r²SCAN", "starting_structure": "a measured one from the Crystallography Open Database"}, "ground_state": {"method": "r²SCAN", "program": "dft", "energy_above_hull_meV_per_atom": 0, "magnetic_order": "none"}, "notes_on_the_results": {"notes": ["The bands are r²SCAN's, corrected by a fit to HSE06's own levels at 36 k-points. Near the edges the fit misses a point that is left out of it by about 1 meV, on average.", "The bands have a gap of 7.82 eV, against a gap of 6.63 eV in r²SCAN with spin–orbit coupling.", "Within 0.3 eV of their top, the valence bands have maxima at a point near k = (0.5, 0, 0.4) (2 valleys), at the zone-boundary point k = (0.5, 0.5, 0.5) (one valley, 0.02 eV lower), at the zone-boundary point k = (0, 1, 0) (one valley, 0.16 eV lower), at the zone-boundary point k = (0, 1, 0) (one valley, shared by 2 bands, 0.20 eV lower) and further off at other points. Here k is in the reciprocal axes of the conventional cell. Valleys with a barrier of under 15 meV between them count as one.", "The values without an axis are for grains of all orientations side by side. It can conduct under 5% as well along b as it does at best, so the coefficient there is of little use.", "The highest power factor is sought among the dopings of 10¹⁷ to 10²¹ per cm³ that give the coefficient the carriers' own sign, and leave the Fermi level within 0.5 eV of the gap. At 600 and 900 K it is still rising at one of those limits."]}, "run_times": {"this_property": ["r²SCAN+SOC single point with band energies, 5 runs (34 atoms, 32 k-points): from 29 s (bands at 6 k-points) to 81 s (bands at 101 k-points) on 16 vCPUs (Intel Xeon), summing to 4.5 min.", "Gaussian-process model of a hybrid's correction to the bands, 3 runs: 1 s each on 4 vCPUs (AMD EPYC), summing to 3 s.", "HSE06+SOC single point with band energies, 2 runs (34 atoms, 12 k-points, light settings): 3.4 min (bands at 12 k-points) and 9.2 min (bands at 18 k-points) on 16 vCPUs (Intel Xeon).", "BoltzTraP2, band interpolation and Boltzmann transport (34 atoms, 30 bands, 129 irreducible k-points): 5 s on 4 vCPUs (AMD EPYC).", "BoltzTraP2, band interpolation and search for valleys (34 atoms, 30 bands, 129 irreducible k-points): 2 s on 4 vCPUs (AMD EPYC).", "Together these used 4.6 vCPU-hours."]}}